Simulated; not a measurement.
{"material": "amorphous SiO₂/largely crystalline HfO₂ with an oxide layer of Tc", "family": "dipole layers between amorphous silica and largely crystalline hafnia", "design": {"dopant": "Tc", "codopant": null, "share": 50}, "added_cations_1e14_per_cm2": {"Tc": 7.26}, "method": "Learned potentials made this structure. NEP89 quenched the two films, and PET-MAD relaxed them, and then, with every mass set to 25 u, melted the middle of the stack at 5000 K, held it at 3200 K for 4.5 ps, cooled it to 1400 K in 9 ps and then to 100 K, and relaxed it. r²SCAN at 500 eV (PAW, Γ point, dipole correction) then relaxed it for up to 12 steps, towards 0.12 eV/Å. Atoms tagged 0 stayed where the potentials put them, and those tagged 2 moved as one body. The undoped stacks' and crystalline oxides' values were calculated beforehand in the DFT code, with the same PAW files. A threshold shift is the vacuum step of a blank, which is the same stack with a layer of HfO₂, less this stack's. In trials with Tc alone, no chain of bonds joined the silica to the hafnia in 8 of 11 cells. The shift of such a cell is that of two separate faces with the oxide between them, and not of a bonded gate stack.", "check_against_measurements": "This method missed its check: for six elements, differences between mean shifts were 0.32 V off, where 0.25 was allowed and predicting no change gives 0.44. That supports a large change's direction, and not its size. The other quantities are unchecked. No measured shift was compared for Tc.", "limits": "There is no silicon channel, gate metal or fixed charge, and the layer was put at the interface by hand. The potentials have no explicit long-range electrostatics. PET-MAD's energies favour large dipoles more than r²SCAN's do, so it probably exaggerates differences between layers. The slab's free faces can set its gap. The melt's height is fixed by an assumed volume for each oxide, which the added thickness mostly repeats.", "note": "This is one small glass. Its step scatters from glass to glass by 0.6 to 1.2 V, depending on the layer, so only the mean of many is a prediction. A state's shares are as the DFT code divides it among the atoms, and another division would give other shares.", "zero_of_the_shifts": "The blank only adds HfO₂ to HfO₂, which should shift nothing, yet its vacuum step lies 0.26 ± 0.05 V from that of the stack with no layer, for an unknown cause. So the zero of these shifts is unsure by about that much, and those from the blank were mostly more negative than the measured ones.", "r2SCAN": {"vacuum_step_hafnia_less_silica_eV": -0.501, "slab_gap_eV": 0.578, "highest_filled_state_shares": {"Si": 0.0, "O": 0.93, "Hf": 0.06, "Tc": 0.01}, "lowest_empty_state_shares": {"Si": 0.0, "O": 0.51, "Hf": 0.01, "Tc": 0.48}, "threshold_shift_V": -0.972, "largest_force_left_eV_per_angstrom": 1.019, "dopants": {"Tc": {"effective_coordination_number": 3.78, "oxygen_bond_angstrom": 1.712, "share_of_its_oxygens_on_Si": 0.0, "share_of_its_oxygens_on_Hf": 0.17}}, "Si_O_Si_bridges": 48, "oxygens_on_one_Si": 0, "O_O_bonds": 0}, "structure_from_the_learned_potentials": {"cell_angstrom": [10.5, 10.5, 32.0], "elements": "Si Si O O O O O Si O O Si O O O Si O O O Si O O Si Si O O O O Si O O O O Si O Si O Si O Si O O O O O Si O Si Si Si O O Si Si O O O O O O Si O O O O O Si O Si Si O Si O O O O Hf O Hf Hf Hf O O O O O O Hf Hf Hf O O O Hf Hf Hf O O O O O Hf O O O O Hf Hf O O Hf O Hf O O O Hf Hf O O O Hf Hf O O Hf O Hf Hf O Hf O Hf O O O O O O O O O O O O O O O O O O O O O Tc O O O O O O O O Tc O O O Tc O O O Tc O O O Tc O Tc O Tc Tc", "tags": "000111010100000011001001000110110001111011011111100000000101101100010110222122122112112112122112112122221111222212121212121111222122111111112222111111111111111111111111111111111111", "positions_angstrom": [[7.484, 8.54, 6.007], [7.099, 0.85, 5.996], [1.597, 6.34, 5.665], [5.46, 0.435, 11.639], [5.491, 4.303, 11.997], [0.205, 9.045, 11.346], [4.735, 9.194, 8.674], [1.877, 8.954, 11.45], [6.748, 2.186, 5.129], [0.334, 0.885, 10.83], [2.865, 2.581, 6.132], [6.34, 3.605, 7.24], [8.898, 7.745, 6.054], [1.711, 3.65, 5.695], [1.023, 4.974, 6.306], [5.766, 0.5, 6.895], [2.885, 4.959, 12.125], [8.071, 4.815, 11.75], [5.43, 6.338, 5.77], [4.28, 2.982, 5.492], [7.053, 2.435, 10.925], [6.027, 9.98, 8.146], [9.657, 0.68, 7.826], [9.897, 3.132, 11.224], [5.428, 6.012, 7.386], [2.886, 7.628, 7.622], [1.308, 4.886, 7.908], [3.972, 3.845, 11.642], [1.66, 6.211, 10.101], [9.919, 5.189, 6.114], [6.67, 0.338, 9.337], [0.25, 5.5, 12.199], [6.574, 5.019, 8.022], [10.076, 2.051, 8.62], [5.82, 3.424, 5.699], [1.63, 2.976, 9.908], [6.864, 0.818, 10.859], [3.656, 2.333, 12.231], [1.736, 6.043, 11.72], [6.456, 7.503, 5.341], [3.553, 1.137, 9.932], [9.808, 5.188, 9.766], [7.07, 8.876, 7.555], [1.212, 10.36, 14.666], [6.797, 4.049, 11.059], [6.578, 4.735, 9.601], [9.624, 4.717, 11.304], [3.865, 0.854, 11.521], [9.758, 10.193, 10.643], [3.097, 2.569, 7.731], [2.08, 8.963, 5.535], [1.762, 10.338, 6.366], [2.645, 7.499, 6.017], [8.332, 1.097, 7.015], [2.472, 10.2, 7.81], [7.482, 9.965, 5.195], [10.321, 6.966, 8.065], [2.469, 8.756, 9.966], [4.007, 6.961, 5.328], [0.567, 5.845, 8.984], [2.809, 10.195, 12.048], [2.395, 1.121, 5.611], [9.516, 10.051, 9.022], [4.004, 3.715, 10.004], [0.201, 0.15, 6.695], [9.241, 6.435, 6.944], [7.943, 5.784, 7.635], [0.2, 2.304, 10.106], [3.154, 8.936, 8.543], [0.139, 10.282, 17.186], [3.08, 2.576, 9.319], [5.884, 4.93, 5.043], [5.7, 4.143, 24.941], [5.702, 7.644, 24.934], [8.227, 0.65, 25.135], [3.035, 9.118, 20.889], [8.224, 7.648, 25.132], [4.443, 0.643, 26.518], [5.173, 0.588, 22.74], [9.693, 4.146, 26.53], [2.973, 7.64, 25.125], [9.143, 3.832, 22.008], [1.026, 9.688, 21.104], [0.453, 0.656, 24.937], [9.012, 0.984, 22.358], [1.593, 5.905, 23.42], [4.445, 4.141, 26.524], [0.794, 7.691, 22.701], [0.532, 0.294, 19.488], [5.733, 2.395, 26.898], [0.01, 2.191, 18.325], [0.449, 4.143, 24.947], [9.693, 7.646, 26.519], [7.776, 2.375, 21.599], [0.492, 4.362, 22.744], [3.294, 2.389, 26.953], [9.693, 9.075, 22.736], [6.732, 2.432, 23.306], [0.485, 9.398, 26.881], [4.478, 9.125, 22.454], [1.862, 9.394, 25.414], [0.451, 7.642, 24.936], [2.977, 0.646, 25.128], [3.294, 9.391, 26.939], [1.356, 7.564, 15.962], [0.459, 0.451, 22.714], [5.402, 4.249, 22.872], [3.132, 6.225, 18.404], [8.544, 5.901, 26.952], [9.697, 0.647, 26.521], [5.704, 0.653, 24.939], [1.858, 2.393, 25.427], [1.748, 9.429, 23.393], [5.733, 9.394, 26.886], [1.465, 2.388, 23.214], [7.109, 5.896, 25.423], [2.606, 2.524, 21.222], [8.225, 4.147, 25.144], [8.009, 1.116, 16.929], [3.295, 5.896, 26.949], [5.718, 7.6, 22.802], [7.112, 9.398, 25.422], [2.149, 7.433, 21.31], [6.585, 0.624, 21.336], [8.129, 5.702, 21.565], [4.254, 2.642, 22.533], [4.442, 7.641, 26.513], [1.857, 5.891, 25.426], [8.546, 9.397, 26.95], [8.167, 9.618, 21.605], [0.484, 5.898, 26.898], [7.109, 2.397, 25.429], [9.933, 6.225, 22.149], [2.332, 9.868, 19.021], [6.823, 9.444, 23.325], [6.736, 8.949, 13.445], [7.072, 5.839, 23.31], [0.703, 1.621, 20.986], [7.11, 8.161, 18.458], [4.536, 5.987, 22.862], [8.546, 2.396, 26.957], [5.733, 5.895, 26.89], [0.485, 2.393, 26.9], [2.974, 4.142, 25.141], [6.675, 4.204, 21.295], [8.284, 0.062, 11.32], [8.968, 10.151, 14.756], [10.413, 2.07, 15.594], [1.991, 3.315, 16.858], [8.322, 5.719, 19.435], [4.069, 4.449, 20.33], [4.637, 7.276, 20.519], [3.372, 0.58, 21.584], [10.417, 0.362, 15.585], [9.197, 10.077, 19.918], [0.168, 5.013, 15.873], [7.85, 2.424, 19.444], [9.498, 7.171, 17.467], [6.464, 9.268, 16.12], [4.685, 9.751, 19.498], [4.173, 0.67, 17.123], [9.525, 7.251, 14.617], [0.441, 3.607, 17.412], [5.867, 5.757, 18.58], [8.849, 3.791, 17.123], [2.484, 1.804, 19.232], [7.082, 9.968, 14.727], [4.984, 1.879, 19.426], [1.611, 4.21, 21.204], [7.314, 7.654, 21.417], [3.951, 0.686, 18.784], [2.081, 7.543, 12.273], [7.304, 6.125, 16.5], [0.574, 4.826, 18.541], [7.713, 6.664, 18.045], [6.182, 3.133, 17.289], [4.377, 5.913, 19.479], [6.346, 0.954, 14.45], [7.698, 2.592, 17.717], [10.396, 6.75, 15.955]]}, "structure_after_r2SCAN": {"cell_angstrom": [10.5, 10.5, 32.0], "elements": "Si Si O O O O O Si O O Si O O O Si O O O Si O O Si Si O O O O Si O O O O Si O Si O Si O Si O O O O O Si O Si Si Si O O Si Si O O O O O O Si O O O O O Si O Si Si O Si O O O O Hf O Hf Hf Hf O O O O O O Hf Hf Hf O O O Hf Hf Hf O O O O O Hf O O O O Hf Hf O O Hf O Hf O O O Hf Hf O O O Hf Hf O O Hf O Hf Hf O Hf O Hf O O O O O O O O O O O O O O O O O O O O O Tc O O O O O O O O Tc O O O Tc O O O Tc O O O Tc O Tc O Tc Tc", "tags": "000111010100000011001001000110110001111011011111100000000101101100010110222122122112112112122112112122221111222212121212121111222122111111112222111111111111111111111111111111111111", "positions_angstrom": [[7.484, 8.54, 6.007], [7.099, 0.85, 5.996], [1.597, 6.34, 5.665], [5.467, 0.41, 11.653], [5.493, 4.29, 11.998], [0.209, 9.036, 11.339], [4.735, 9.194, 8.674], [1.881, 8.94, 11.443], [6.748, 2.186, 5.129], [0.325, 0.876, 10.828], [2.865, 2.581, 6.132], [6.34, 3.605, 7.24], [8.898, 7.745, 6.054], [1.711, 3.65, 5.695], [1.023, 4.974, 6.306], [5.766, 0.5, 6.895], [2.883, 4.941, 12.118], [8.071, 4.801, 11.746], [5.43, 6.338, 5.77], [4.28, 2.982, 5.492], [7.047, 2.424, 10.928], [6.027, 9.98, 8.146], [9.657, 0.68, 7.826], [9.907, 3.128, 11.219], [5.428, 6.012, 7.386], [2.886, 7.628, 7.622], [1.308, 4.886, 7.908], [3.976, 3.833, 11.64], [1.658, 6.199, 10.096], [9.919, 5.189, 6.114], [6.668, 0.338, 9.337], [0.249, 5.494, 12.189], [6.574, 5.019, 8.022], [10.076, 2.051, 8.62], [5.82, 3.424, 5.699], [1.64, 2.954, 9.914], [6.863, 0.805, 10.862], [3.67, 2.319, 12.228], [1.735, 6.029, 11.713], [6.456, 7.503, 5.341], [3.569, 1.128, 9.933], [9.808, 5.179, 9.762], [7.07, 8.876, 7.555], [1.495, 8.856, 14.785], [6.797, 4.039, 11.056], [6.578, 4.726, 9.6], [9.624, 4.709, 11.301], [3.874, 0.839, 11.52], [9.753, 10.183, 10.64], [3.097, 2.569, 7.731], [2.08, 8.963, 5.535], [1.762, 10.338, 6.366], [2.645, 7.499, 6.017], [8.332, 1.097, 7.015], [2.472, 10.2, 7.81], [7.482, 9.965, 5.195], [10.321, 6.966, 8.065], [2.468, 8.75, 9.962], [4.007, 6.961, 5.328], [0.563, 5.84, 8.981], [2.809, 10.185, 12.048], [2.395, 1.121, 5.611], [9.51, 10.051, 9.019], [4.01, 3.705, 10.004], [0.201, 0.15, 6.695], [9.241, 6.435, 6.944], [7.943, 5.784, 7.635], [0.204, 2.296, 10.104], [3.154, 8.936, 8.543], [0.176, 8.864, 17.187], [3.088, 2.564, 9.318], [5.884, 4.93, 5.043], [5.898, 2.898, 25.032], [5.901, 6.399, 25.026], [8.426, -0.595, 25.226], [3.164, 7.926, 20.912], [8.423, 6.403, 25.223], [4.642, -0.602, 26.61], [5.398, -0.733, 22.834], [9.892, 2.901, 26.621], [3.172, 6.395, 25.216], [9.389, 2.598, 22.073], [1.106, 8.333, 21.208], [0.651, -0.589, 25.028], [9.269, -0.271, 22.363], [1.794, 4.677, 23.501], [4.643, 2.896, 26.615], [0.986, 6.457, 22.778], [0.572, -1.117, 19.566], [5.932, 1.15, 26.989], [0.468, 0.766, 18.368], [0.648, 2.899, 25.038], [9.892, 6.402, 26.61], [8.02, 1.132, 21.691], [0.747, 3.125, 22.818], [3.492, 1.144, 27.044], [9.849, 7.818, 22.872], [7.014, 1.22, 23.4], [0.684, 8.153, 26.972], [4.754, 7.802, 22.34], [2.06, 8.149, 25.505], [0.65, 6.397, 25.028], [3.176, -0.598, 25.219], [3.493, 8.146, 27.03], [1.894, 6.396, 16.728], [0.689, -0.803, 22.803], [5.67, 2.978, 22.968], [3.057, 4.708, 18.42], [8.742, 4.657, 27.043], [9.895, -0.597, 26.613], [5.903, -0.591, 25.03], [2.056, 1.149, 25.518], [1.955, 8.179, 23.473], [5.932, 8.15, 26.977], [1.645, 1.124, 23.27], [7.308, 4.651, 25.515], [2.842, 1.198, 21.348], [8.424, 2.902, 25.235], [8.115, -0.154, 16.982], [3.494, 4.652, 27.041], [5.938, 6.33, 22.93], [7.311, 8.153, 25.513], [2.393, 6.214, 21.4], [6.778, -0.582, 21.417], [8.35, 4.453, 21.672], [4.538, 1.377, 22.557], [4.641, 6.396, 26.605], [2.056, 4.646, 25.517], [8.745, 8.152, 27.041], [8.344, 8.348, 21.723], [0.682, 4.653, 26.989], [7.308, 1.153, 25.52], [10.177, 4.978, 22.138], [2.414, 8.728, 19.091], [6.977, 8.23, 23.408], [6.975, 8.221, 13.067], [7.303, 4.568, 23.394], [1.018, 0.272, 20.932], [7.464, 6.996, 18.317], [4.794, 4.711, 22.788], [8.744, 1.151, 27.049], [5.932, 4.65, 26.982], [0.684, 1.148, 26.992], [3.172, 2.898, 25.232], [6.915, 2.945, 21.345], [8.28, 0.044, 11.324], [9.192, 9.164, 14.615], [10.92, 0.649, 15.68], [2.34, 2.207, 17.104], [8.34, 4.493, 19.461], [4.446, 3.074, 20.181], [4.681, 5.863, 20.324], [3.521, -0.72, 21.817], [10.688, -1.02, 15.599], [9.25, 8.675, 19.981], [0.54, 3.941, 16.323], [8.27, 1.227, 19.494], [9.967, 6.002, 17.992], [6.661, 8.097, 15.761], [4.798, 8.421, 19.494], [4.038, -0.841, 16.989], [10.164, 6.437, 15.237], [0.772, 2.323, 17.651], [5.906, 4.676, 18.16], [9.27, 2.362, 17.145], [3.278, 0.706, 19.338], [7.305, 9.005, 14.511], [5.8, 0.244, 18.752], [1.971, 2.949, 21.341], [7.484, 6.38, 21.509], [4.312, -0.606, 18.648], [2.091, 7.528, 12.254], [8.096, 4.91, 16.566], [0.764, 3.336, 18.963], [7.626, 5.348, 18.108], [6.586, 2.144, 17.311], [4.451, 4.531, 19.308], [6.565, 0.006, 14.459], [7.975, 1.336, 17.779], [10.891, 5.691, 16.562]]}, "run_times": ["melt and quench of 2 cells with the learned potential PET-MAD, 64 runs (180 atoms): 2,883 to 8,793 s each on 4 vCPUs (AMD EPYC, Intel Xeon).", "r²SCAN relaxation, 114 runs (180 atoms): 167 to 1,161 s each on 16 vCPUs (AMD EPYC, Intel Xeon).", "HSE06 single point, 4 runs (180 atoms): 916 to 1,909 s each on 16 vCPUs (AMD EPYC, Intel Xeon).", "r²SCAN relaxation (180 atoms): 895 s on 16 vCPUs (AMD EPYC)."]}